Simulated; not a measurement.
{"material": "Si₀.₈₁₂₅Ge₀.₁₅₆₂₅Sn₀.₀₃₁₂₅/Si₀.₅Ge₀.₅ on Si₀.₇₅Ge₀.₂₅(001)", "family": "junctions of silicon, germanium and tin", "design": {"substrate": "Si0.75Ge0.25", "face": "001", "first": "Si0.8125Ge0.15625Sn0.03125", "second": "Si0.5Ge0.5"}, "junction": "Si₀.₈₁₂₅Ge₀.₁₅₆₂₅Sn₀.₀₃₁₂₅/Si₀.₅Ge₀.₅ on Si₀.₇₅Ge₀.₂₅(001)", "substrate": "Si0.75Ge0.25", "face": "001", "method": "VASP. Each layer is strained to the substrate's lattice and relaxed in r²SCAN+rVV10. Its band edges are HSE06's, plus the shift that spin–orbit coupling gives the valence edge in r²SCAN. A superlattice of the two, relaxed in r²SCAN, lines them up. An alloy's conduction edge is the centre of its lowest unfolded valley. Its valence edge comes from the centre of its cell's three top levels, split again by the standard three-band formula, with its parents' calculated splitting under this strain and the cell's own strength of spin–orbit coupling.", "check_against_measurements": {"summary": "Against 19 measured junctions on (001), the barrier for holes missed by 0.10 eV on average, which passed narrowly. Most were measured by only one laboratory each, 17 have pure silicon as one side, and only three differ in tin, by up to 10%. The four barriers for electrons all join silicon to alloys with at most 35% germanium, so those in germanium-rich or tin alloys are unchecked, as are junctions of germanium with its tin alloys, the (110) face and the gaps.", "properties": {"barrier for holes": {"bar": "met", "least_change_taken_as_resolved": "0.2 eV"}, "barrier for electrons": {"bar": "missed, with only four measured junctions against the six needed, though those were 0.05 eV off on average", "least_change_taken_as_resolved": "0.2 eV"}}}, "limits": "The atoms are at rest and the interfaces abrupt. Each layer is taken as coherent and uniform, whether or not it could be grown so. This method's gaps are mostly too small, by up to about 0.3 eV in cubic III–V compounds, 0.5 in cubic II–VI ones and 0.9 in ZnO, so it can close a narrow gap that is really open. Against the centre of the top levels in cells of 256 atoms, in r²SCAN without spin–orbit coupling, an alloy's valence edge was mostly within 0.04 eV, but up to 0.12 too low in alloys of very unlike anions, whose highest, partly localised level lay up to 0.18 above it. The small cell also mixes the valleys, so the conduction edge can lie 0.3 eV above the cell's lowest level, and is then uncertain by about 0.1.", "definition": "A barrier is the step in energy that a carrier meets in passing from the first layer into the second, as the mean of the superlattice's two interfaces. For electrons it is the second layer's conduction edge less the first's, and for holes the first layer's valence edge less the second's.", "barriers_eV": {"HSE06": {"electrons": 0.141, "holes": -0.206}, "HSE06 with spin–orbit coupling": {"electrons": 0.141, "holes": -0.219}}, "alignment_as_calculated": "of type II, with electrons in the first layer and holes in the second, whose edges lie 0.76 eV apart, though its smaller barrier is near enough to zero for the method's error to change the type", "first_layer": {"material": "Si0.8125Ge0.15625Sn0.03125", "cell": "one special quasirandom structure of 32 atoms", "unstrained_a_by_Vegards_law_A": 5.5, "mean_strain_in_plane_percent": -0.25, "strain_along_growth_axis_percent": 0.04, "mean_tensile_stress_in_plane_GPa": -0.3, "mean_bond_lengths_A": {"Ge–Ge": 2.427, "Ge–Sn": 2.555, "Si–Ge": 2.392, "Si–Si": 2.358, "Si–Sn": 2.517}, "band_gap_eV": {"HSE06": 1.026, "HSE06 with spin–orbit coupling": 0.98}, "HSE06_valleys_above_conduction_edge_eV": {"Δ": [0.0, 0.0, 0.0], "X": [0.08, 0.1, 0.09], "L": [0.83, 0.82, 0.83, 0.82], "Γ": [2.0]}, "splitting_of_top_two_valence_bands_from_its_parents_under_this_strain_eV": 0.022, "small_cells_own_highest_level_above_the_valence_edge_eV": 0.015, "structure_before_relaxing": {"cell_A": [[7.758, 0.0, 0.0], [0.0, 7.758, 0.0], [0.0, 0.0, 11.026]], "symbols": ["Si", "Si", "Si", "Si", "Si", "Si", "Si", "Ge", "Si", "Si", "Si", "Si", "Si", "Si", "Si", "Si", "Sn", "Si", "Si", "Ge", "Si", "Si", "Si", "Ge", "Si", "Si", "Si", "Si", "Si", "Ge", "Ge", "Si"], "positions_A": [[0.0, 0.0, 0.689], [1.94, 0.0, 2.067], [1.94, 1.94, 3.446], [0.0, 1.94, 4.824], [0.0, 0.0, 6.202], [1.94, 0.0, 7.581], [1.94, 1.94, 8.959], [0.0, 1.94, 10.337], [0.0, 3.879, 0.689], [1.94, 3.879, 2.067], [1.94, 5.819, 3.446], [0.0, 5.819, 4.824], [0.0, 3.879, 6.202], [1.94, 3.879, 7.581], [1.94, 5.819, 8.959], [0.0, 5.819, 10.337], [3.879, 0.0, 0.689], [5.819, 0.0, 2.067], [5.819, 1.94, 3.446], [3.879, 1.94, 4.824], [3.879, 0.0, 6.202], [5.819, 0.0, 7.581], [5.819, 1.94, 8.959], [3.879, 1.94, 10.337], [3.879, 3.879, 0.689], [5.819, 3.879, 2.067], [5.819, 5.819, 3.446], [3.879, 5.819, 4.824], [3.879, 3.879, 6.202], [5.819, 3.879, 7.581], [5.819, 5.819, 8.959], [3.879, 5.819, 10.337]]}, "structure_after_relaxing": {"cell_A": [[7.758, 0.0, 0.0], [0.0, 7.758, 0.0], [0.0, 0.0, 11.004]], "symbols": ["Si", "Si", "Si", "Si", "Si", "Si", "Si", "Ge", "Si", "Si", "Si", "Si", "Si", "Si", "Si", "Si", "Sn", "Si", "Si", "Ge", "Si", "Si", "Si", "Ge", "Si", "Si", "Si", "Si", "Si", "Ge", "Ge", "Si"], "positions_A": [[0.008, -0.026, 0.719], [1.821, -0.005, 2.174], [1.896, 1.957, 3.442], [0.007, 1.958, 4.831], [0.004, 0.0, 6.181], [1.936, -0.011, 7.559], [1.92, 1.955, 8.874], [0.004, 1.936, 10.324], [0.003, 3.902, 0.707], [1.934, 3.887, 2.069], [1.921, 5.804, 3.473], [0.004, 5.804, 4.837], [0.029, 3.881, 6.16], [1.917, 3.887, 7.534], [1.916, 5.799, 8.919], [0.028, 5.818, 10.346], [3.873, -0.016, 0.719], [5.938, -0.009, 2.169], [5.863, 1.961, 3.447], [3.872, 1.936, 4.802], [3.875, -0.023, 6.2], [5.822, 0.011, 7.54], [5.838, 1.932, 8.893], [3.876, 2.05, 10.22], [3.875, 3.899, 0.703], [5.824, 3.891, 2.065], [5.838, 5.8, 3.478], [3.876, 5.823, 4.812], [3.852, 3.902, 6.177], [5.841, 3.863, 7.51], [5.841, 5.823, 8.941], [3.85, 5.71, 10.244]]}}, "second_layer": {"material": "Si0.5Ge0.5", "cell": "one special quasirandom structure of 32 atoms", "unstrained_a_by_Vegards_law_A": 5.541, "mean_strain_in_plane_percent": -0.99, "strain_along_growth_axis_percent": 0.48, "mean_tensile_stress_in_plane_GPa": -1.4, "mean_bond_lengths_A": {"Ge–Ge": 2.429, "Si–Ge": 2.387, "Si–Si": 2.349}, "band_gap_eV": {"HSE06": 0.961, "HSE06 with spin–orbit coupling": 0.902}, "HSE06_valleys_above_conduction_edge_eV": {"Δ": [0.0, 0.0, 0.11], "X": [0.15, 0.15, 0.23], "L": [0.51, 0.51, 0.51, 0.51], "Γ": [1.64]}, "splitting_of_top_two_valence_bands_from_its_parents_under_this_strain_eV": 0.067, "small_cells_own_highest_level_above_the_valence_edge_eV": 0.002, "structure_before_relaxing": {"cell_A": [[7.758, 0.0, 0.0], [0.0, 7.758, 0.0], [0.0, 0.0, 11.186]], "symbols": ["Ge", "Si", "Ge", "Ge", "Ge", "Ge", "Si", "Ge", "Si", "Si", "Si", "Ge", "Si", "Ge", "Ge", "Ge", "Ge", "Si", "Si", "Si", "Ge", "Ge", "Ge", "Si", "Si", "Si", "Ge", "Si", "Si", "Ge", "Si", "Si"], "positions_A": [[0.0, 0.0, 0.699], [1.94, 0.0, 2.097], [1.94, 1.94, 3.496], [0.0, 1.94, 4.894], [0.0, 0.0, 6.292], [1.94, 0.0, 7.691], [1.94, 1.94, 9.089], [0.0, 1.94, 10.487], [0.0, 3.879, 0.699], [1.94, 3.879, 2.097], [1.94, 5.819, 3.496], [0.0, 5.819, 4.894], [0.0, 3.879, 6.292], [1.94, 3.879, 7.691], [1.94, 5.819, 9.089], [0.0, 5.819, 10.487], [3.879, 0.0, 0.699], [5.819, 0.0, 2.097], [5.819, 1.94, 3.496], [3.879, 1.94, 4.894], [3.879, 0.0, 6.292], [5.819, 0.0, 7.691], [5.819, 1.94, 9.089], [3.879, 1.94, 10.487], [3.879, 3.879, 0.699], [5.819, 3.879, 2.097], [5.819, 5.819, 3.496], [3.879, 5.819, 4.894], [3.879, 3.879, 6.292], [5.819, 3.879, 7.691], [5.819, 5.819, 9.089], [3.879, 5.819, 10.487]]}, "structure_after_relaxing": {"cell_A": [[7.758, 0.0, 0.0], [0.0, 7.758, 0.0], [0.0, 0.0, 11.135]], "symbols": ["Ge", "Si", "Ge", "Ge", "Ge", "Ge", "Si", "Ge", "Si", "Si", "Si", "Ge", "Si", "Ge", "Ge", "Ge", "Ge", "Si", "Si", "Si", "Ge", "Ge", "Ge", "Si", "Si", "Si", "Ge", "Si", "Si", "Ge", "Si", "Si"], "positions_A": [[0.0, 0.0, 0.753], [1.957, -0.028, 2.114], [1.97, 1.954, 3.453], [-0.03, 1.97, 4.85], [0.0, -0.0, 6.267], [1.957, 0.031, 7.685], [1.97, 1.958, 9.073], [0.031, 1.97, 10.462], [0.0, 3.879, 0.748], [1.954, 3.907, 2.062], [1.97, 5.803, 3.454], [0.03, 5.788, 4.85], [-0.0, 3.879, 6.264], [1.954, 3.849, 7.626], [1.969, 5.802, 9.074], [-0.031, 5.788, 10.462], [3.879, 0.0, 0.694], [5.802, 0.028, 2.114], [5.788, 1.955, 3.454], [3.906, 1.969, 4.85], [3.879, -0.0, 6.208], [5.801, -0.031, 7.685], [5.789, 1.956, 9.074], [3.851, 1.969, 10.46], [3.879, 3.879, 0.695], [5.804, 3.852, 2.062], [5.789, 5.804, 3.453], [3.852, 5.789, 4.85], [3.879, 3.879, 6.211], [5.804, 3.909, 7.626], [5.789, 5.801, 9.073], [3.907, 5.789, 10.46]]}}, "superlattice_before_relaxing": {"cell_A": [[7.758, 0.0, 0.0], [0.0, 7.758, 0.0], [0.0, 0.0, 33.21]], "symbols": ["Si", "Si", "Si", "Si", "Si", "Si", "Si", "Ge", "Si", "Si", "Si", "Si", "Si", "Si", "Si", "Si", "Sn", "Si", "Si", "Ge", "Si", "Si", "Si", "Ge", "Si", "Si", "Si", "Si", "Si", "Ge", "Ge", "Si", "Si", "Si", "Si", "Si", "Si", "Si", "Si", "Si", "Sn", "Si", "Si", "Ge", "Si", "Si", "Si", "Si", "Ge", "Si", "Ge", "Ge", "Ge", "Ge", "Si", "Ge", "Si", "Si", "Si", "Ge", "Si", "Ge", "Ge", "Ge", "Ge", "Si", "Si", "Si", "Ge", "Ge", "Ge", "Si", "Si", "Si", "Ge", "Si", "Si", "Ge", "Si", "Si", "Ge", "Si", "Ge", "Ge", "Si", "Si", "Si", "Ge", "Ge", "Si", "Si", "Si", "Si", "Si", "Ge", "Si"], "positions_A": [[0.008, 7.732, 0.719], [1.821, 7.753, 2.174], [1.896, 1.957, 3.442], [0.007, 1.958, 4.831], [0.004, 0.0, 6.181], [1.936, 7.747, 7.559], [1.92, 1.955, 8.874], [0.004, 1.936, 10.324], [0.003, 3.902, 0.707], [1.934, 3.887, 2.069], [1.921, 5.804, 3.473], [0.004, 5.804, 4.837], [0.029, 3.881, 6.16], [1.917, 3.887, 7.534], [1.916, 5.799, 8.919], [0.028, 5.818, 10.346], [3.873, 7.742, 0.719], [5.938, 7.75, 2.169], [5.863, 1.961, 3.447], [3.872, 1.936, 4.802], [3.875, 7.735, 6.2], [5.822, 0.011, 7.54], [5.838, 1.932, 8.893], [3.876, 2.05, 10.22], [3.875, 3.899, 0.703], [5.824, 3.891, 2.065], [5.838, 5.8, 3.478], [3.876, 5.823, 4.812], [3.852, 3.902, 6.177], [5.841, 3.863, 7.51], [5.841, 5.823, 8.941], [3.85, 5.71, 10.244], [0.008, 7.732, 11.723], [1.821, 7.753, 13.178], [1.896, 1.957, 14.446], [0.007, 1.958, 15.836], [0.003, 3.902, 11.711], [1.934, 3.887, 13.074], [1.921, 5.804, 14.477], [0.004, 5.804, 15.841], [3.873, 7.742, 11.724], [5.938, 7.75, 13.173], [5.863, 1.961, 14.451], [3.872, 1.936, 15.806], [3.875, 3.899, 11.708], [5.824, 3.891, 13.069], [5.838, 5.8, 14.482], [3.876, 5.823, 15.817], [0.0, 0.0, 17.259], [1.957, 7.731, 18.621], [1.97, 1.954, 19.96], [7.728, 1.97, 21.356], [0.0, 0.0, 22.773], [1.957, 0.031, 24.192], [1.97, 1.958, 25.579], [0.031, 1.97, 26.969], [0.0, 3.879, 17.254], [1.954, 3.907, 18.568], [1.97, 5.803, 19.96], [0.03, 5.788, 21.356], [7.758, 3.879, 22.77], [1.954, 3.849, 24.132], [1.969, 5.802, 25.58], [7.727, 5.788, 26.969], [3.879, 0.0, 17.2], [5.802, 0.028, 18.62], [5.788, 1.955, 19.96], [3.906, 1.969, 21.356], [3.879, 0.0, 22.715], [5.801, 7.728, 24.192], [5.789, 1.956, 25.58], [3.851, 1.969, 26.967], [3.879, 3.879, 17.201], [5.804, 3.852, 18.568], [5.789, 5.804, 19.96], [3.852, 5.789, 21.356], [3.879, 3.879, 22.717], [5.804, 3.909, 24.132], [5.789, 5.801, 25.579], [3.907, 5.789, 26.967], [0.0, 0.0, 28.395], [1.957, 7.731, 29.756], [1.97, 1.954, 31.095], [7.728, 1.97, 32.492], [0.0, 3.879, 28.39], [1.954, 3.907, 29.703], [1.97, 5.803, 31.096], [0.03, 5.788, 32.492], [3.879, 0.0, 28.335], [5.802, 0.028, 29.756], [5.788, 1.955, 31.096], [3.906, 1.969, 32.492], [3.879, 3.879, 28.336], [5.804, 3.852, 29.703], [5.789, 5.804, 31.095], [3.852, 5.789, 32.492]]}, "superlattice_after_relaxing": {"cell_A": [[7.758, 0.0, 0.0], [0.0, 7.758, 0.0], [0.0, 0.0, 33.21]], "symbols": ["Si", "Si", "Si", "Si", "Si", "Si", "Si", "Ge", "Si", "Si", "Si", "Si", "Si", "Si", "Si", "Si", "Sn", "Si", "Si", "Ge", "Si", "Si", "Si", "Ge", "Si", "Si", "Si", "Si", "Si", "Ge", "Ge", "Si", "Si", "Si", "Si", "Si", "Si", "Si", "Si", "Si", "Sn", "Si", "Si", "Ge", "Si", "Si", "Si", "Si", "Ge", "Si", "Ge", "Ge", "Ge", "Ge", "Si", "Ge", "Si", "Si", "Si", "Ge", "Si", "Ge", "Ge", "Ge", "Ge", "Si", "Si", "Si", "Ge", "Ge", "Ge", "Si", "Si", "Si", "Ge", "Si", "Si", "Ge", "Si", "Si", "Ge", "Si", "Ge", "Ge", "Si", "Si", "Si", "Ge", "Ge", "Si", "Si", "Si", "Si", "Si", "Ge", "Si"], "positions_A": [[-0.005, 7.751, 0.734], [1.834, 7.757, 2.158], [1.901, 1.951, 3.448], [0.009, 1.954, 4.835], [0.005, -0.002, 6.183], [1.935, 7.746, 7.563], [1.921, 1.952, 8.877], [0.006, 1.932, 10.326], [-0.002, 3.885, 0.742], [1.94, 3.879, 2.078], [1.926, 5.807, 3.465], [0.007, 5.805, 4.833], [0.031, 3.882, 6.161], [1.917, 3.888, 7.542], [1.917, 5.802, 8.926], [0.03, 5.823, 10.351], [3.884, 7.759, 0.682], [5.925, 7.749, 2.177], [5.858, 1.957, 3.46], [3.871, 1.934, 4.816], [3.874, 7.733, 6.208], [5.823, 0.01, 7.542], [5.838, 1.928, 8.898], [3.875, 2.041, 10.228], [3.88, 3.879, 0.703], [5.818, 3.888, 2.083], [5.832, 5.801, 3.486], [3.872, 5.824, 4.819], [3.85, 3.904, 6.185], [5.842, 3.865, 7.517], [5.841, 5.828, 8.95], [3.848, 5.717, 10.254], [0.013, 7.732, 11.735], [1.812, 7.752, 13.213], [1.887, 1.977, 14.46], [0.001, 2.001, 15.855], [0.005, 3.902, 11.704], [1.931, 3.888, 13.067], [1.913, 5.784, 14.495], [-0.007, 5.762, 15.862], [3.868, 7.742, 11.752], [5.947, 7.751, 13.188], [5.872, 1.974, 14.451], [3.878, 1.967, 15.792], [3.874, 3.899, 11.705], [5.828, 3.891, 13.056], [5.846, 5.787, 14.479], [3.886, 5.793, 15.803], [-0.001, 0.002, 17.202], [1.943, 7.735, 18.598], [1.968, 1.952, 19.948], [7.725, 1.971, 21.346], [0.0, 0.003, 22.77], [1.964, 0.033, 24.183], [1.976, 1.954, 25.577], [0.032, 1.958, 26.956], [-0.003, 3.88, 17.253], [1.956, 3.905, 18.561], [1.964, 5.808, 19.944], [0.035, 5.788, 21.356], [7.759, 3.877, 22.767], [1.958, 3.847, 24.128], [1.975, 5.807, 25.575], [7.727, 5.801, 26.956], [3.881, -0.024, 17.204], [5.815, 0.02, 18.601], [5.789, 1.952, 19.939], [3.908, 1.966, 21.339], [3.879, 0.0, 22.7], [5.795, 7.727, 24.182], [5.783, 1.952, 25.577], [3.851, 1.97, 26.977], [3.882, 3.903, 17.197], [5.802, 3.863, 18.565], [5.797, 5.809, 19.958], [3.849, 5.793, 21.338], [3.879, 3.88, 22.702], [5.8, 3.91, 24.128], [5.782, 5.804, 25.577], [3.907, 5.788, 26.977], [0.0, 0.0, 28.406], [1.957, 7.729, 29.776], [1.944, 1.971, 31.096], [7.732, 1.947, 32.551], [0.001, 3.879, 28.349], [1.922, 3.909, 29.689], [1.946, 5.786, 31.104], [0.021, 5.81, 32.539], [3.879, 0.001, 28.35], [5.801, 0.031, 29.774], [5.814, 1.973, 31.103], [3.904, 2.067, 32.443], [3.878, 3.878, 28.354], [5.836, 3.848, 29.685], [5.81, 5.786, 31.088], [3.858, 5.692, 32.444]]}, "run_times": ["r²SCAN+rVV10 relaxation of a strained layer in VASP, 2 runs (32 atoms): 1,023 to 1,188 s each on 16 vCPUs (AMD EPYC, Intel Xeon).", "r²SCAN and HSE06 levels of a strained layer in VASP, 2 runs (32 atoms): 765 to 1,405 s each on 16 vCPUs (AMD EPYC, Intel Xeon).", "r²SCAN levels of a strained layer, without and with spin–orbit coupling, in VASP, 2 runs (32 atoms): 316 to 678 s each on 16 vCPUs (AMD EPYC).", "r²SCAN relaxation of the superlattice in VASP (96 atoms): 702 s on 60 vCPUs (AMD EPYC)."]}